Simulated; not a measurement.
{"formula": "NiCo3Se4", "space_group": "P-43m", "property": "magnetic ground state among collinear orders", "method": {"name": "r²SCAN", "program": "dft", "known_error": "On metals of V to Ni other than oxides and halides in our tests, it told rightly whether a magnet has a net moment or is an antiferromagnet in 82 of 96, made strong magnets' net moments 14% too large on average, and gave moments to 13 of 22 that have no magnetic order. Its competing phases and elements may have used any of our builds. Put on one zero, their energies agreed within 0.13 meV per atom in nine of ten, but about one magnetic run in fifty ended in another state."}, "notes": ["The moments are spins alone, and a site's is that within a sphere whose radius is about 0.4 of its atom's shortest bond.", "Plain r²SCAN's moments in the antiferromagnetic metals that we tested were about right where the measured ones are large, but 1 to 2 μB too high where those are about 2 μB or less. Plain r²SCAN also gives moments, small or large, to many metals that have no magnetic order.", "Without a U, r²SCAN can turn an insulating sulfide or selenide with moments into a metal, as r²SCAN did GaV₄S₈ in our tests, though most such metals had no gap in HSE06 either.", "r²SCAN puts the magnetic metals Cr, Fe and Co too low in energy beside many of their compounds, so this crystal's energy above the hull may be too high."], "caution": "Some of these results are doubtful; see the notes after them.", "structure": {"cell": {"a": 5.415}, "sites": [["Ni", "1a", 0, 0, 0], ["Co", "3d", 0.5, 0, 0], ["Se", "4e", 0.2546, 0.2546, 0.2546]], "relaxed_in": "r²SCAN", "starting_structure": "a calculated one from the Alexandria database"}, "values": {"magnetic_order": "antiferromagnetic", "kind_of_order_is_decided_in_this_method": true, "net_moment_μB_per_formula_unit": 0.0, "site_moments_μB": {"Co": [2.11, -2.11, 2.06, -2.06]}, "list_of_orders": [{"order": "the ground state's order (spins opposed in 2/3 of the Co–Co pairs at 3.90 Å and 1/3 at 5.52 Å)", "energy_meV_per_magnetic_atom": -139}, {"order": "spins opposed in half of the Co–Co pairs at 3.90 Å and all at 5.52 Å", "energy_meV_per_magnetic_atom": -103}, {"order": "spins opposed in 2/3 of the Co–Co pairs at 3.90 Å and none at 5.52 Å", "energy_meV_per_magnetic_atom": -101}, {"order": "spins opposed in half of the Co–Co pairs at 3.90 Å and 2/3 at 5.52 Å", "energy_meV_per_magnetic_atom": -94}, {"order": "parallel spins on Co with Ni opposed", "energy_meV_per_magnetic_atom": 0}]}, "ground_state": {"method": "r²SCAN", "program": "dft", "energy_above_hull_meV_per_atom": 73}, "notes_on_the_results": {"notes": ["By their coarse meshes of k-points, the list's energies can be several meV off.", "Spins are opposed in 2/3 of the Co–Co pairs at 3.83 Å and in 1/3 at 5.41 Å.", "This is the lowest state found from nine collinear starts. The list's distances and energies, per Co, are from rougher runs with fewer k-points, on the structure relaxed from parallel spins. With the two compared states relaxed and with the full k-points, this state lies 164 meV per Co below the state whose large Co spins are parallel. The list leaves out further states, from −45 up.", "In its magnetic order, a distortion strains the crystal by up to 2.1% and shifts atoms by up to 0.02 Å, which is averaged out in the structure that is given. Before that averaging, 2/3 of Co has 4 Se (2 at 2.34 and 2 at 2.36 Å) and 1/3 has 4 Se at 2.37 Å."]}}